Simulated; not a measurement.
{"formula": "Ca2Au3GaGe4", "space_group": "P-4m2", "property": "optical response and colour of a metal", "method": {"name": "r²SCAN", "program": "dft", "known_error": "In our tests on 21 metals, its reflectance near 633 nm missed the measured one by 4 percentage points in the median, but by 19 to 28 in copper, TiN and AuAl₂, and in an earlier test by 38 in VN."}, "notes": ["The spectrum is that of independent particles, without local fields or spin–orbit coupling. The free electrons' damping isn't calculated, but taken as 0.1 eV. The transitions between bands are smeared by 0.1 eV, and their lifetimes, which would smooth peaks and dips, are left out.", "A reflectance is a flat surface's at normal incidence, and the colour is that of its mirror reflection in daylight. They and ε are means over polarisations. The film is free-standing and has that mean ε, and the sunlight is AM1.5G. The sphere is far smaller than the wavelength, and a value for a range is a mean over photon energy.", "r²SCAN puts the filled d bands of Au too high, so any transitions from them begin too low, in a true metal by some tenths of an eV.", "The lowest plasmon is taken as the first energy at which ε₁ rises through zero with an ε₂ under 2, or under 5 if that zero is sharp. The strongest peak of energy loss can lie far higher. Over 8 eV ε₁ often grazes zero, so the plasmon can be many eV wide, and another zero could have counted. Its energy hasn't been tested against measurement."], "structure": {"cell": {"a": 4.244, "c": 11.27}, "sites": [["Ca", "2g", 0, 0.5, 0.2471], ["Au", "1a", 0, 0, 0], ["Au", "2g", 0, 0.5, 0.6428], ["Ga", "1b", 0.5, 0.5, 0], ["Ge", "1c", 0.5, 0.5, 0.5], ["Ge", "1d", 0, 0, 0.5], ["Ge", "2g", 0, 0.5, 0.8626]], "relaxed_in": "r²SCAN", "starting_structure": "a calculated one from the Alexandria database"}, "values": {"unscreened_plasma_energy_of_free_electrons_eV": 4.45, "least_unscreened_plasma_energy_over_polarisations_eV": 2.6, "polarisation_of_plasmon_and_onset": "across c", "lowest_plasmon_eV": 13.92, "interband_onset_eV": null, "reflectance_percent": {"450 nm": 51, "550 nm": 52, "633 nm": 56, "650 nm": 56}, "permittivity_at_633_nm": {"ε1": 1.0, "ε2": 22}, "interband_ε2": {"0.5 eV": 63, "0.75 eV": 31, "1 eV": 22, "1.25 eV": 17, "1.5 eV": 16, "2 eV": 21, "3 eV": 14, "5 eV": 6.4}, "colour_CIELAB": {"L*": 78, "a*": 2, "b*": 2, "C*": 2}, "sunlight_absorbed_by_an_opaque_piece_percent": 41, "daylight_through_a_10_nm_film_percent": 23, "width_of_hyperbolic_range_eV": 0.0, "absorption_of_a_small_sphere_in_water_um2_per_um3": {"400 to 700 nm": 16, "700 to 1350 nm": 6.1}, "mean_interband_ε2_from_800_to_2500_nm": 26}, "ground_state": {"method": "r²SCAN", "program": "dft", "energy_above_hull_meV_per_atom": 76, "magnetic_order": "none"}, "notes_on_the_results": {"notes": ["The free electrons' plasma energy is 4.45 eV (5.1 across c and 2.6 along c). The plasmon is given for light polarised across c, where the crystal conducts best. With the transitions between bands, the lowest plasmon lies at 13.92 eV, where that polarisation's ε₁ rises through zero and ε₂, with the free electrons' part, is 0.72.", "Up to 8 eV, the mean ε₂ of the transitions between bands has a local peak of 22 at 1.9 eV. For light polarised across c, the ε₂ of the transitions between bands is already over 1 at 0.3 eV, the lowest energy that is looked at, so no onset is given. A clear window, in which it stays under 1 just above the plasmon, is looked for only where the plasmon lies under 5 eV.", "At 633 nm, by axis, ε is −3.0 + 17i across c and 9.2 + 32i along c. Depending on the polarisation, it reflects 55% across c and 58% along c, a contrast of 3 points.", "The absorption of a small sphere of it in water has no strong, clear peak between 0.5 and 5 eV, but rises to 83 μm² per μm³ by 5 eV. The sphere's plasmon needs ε₁ near −3.5 and a small ε₂.", "From 0.99 eV to 2.37 eV, ε₁ is negative for one polarisation and positive for another. But to count as hyperbolic it has to be larger in size than ε₂ in both, and no such range is 0.05 eV wide. Within that stretch it comes nearest at 1.32 eV, where ε is −10 + 19i across c and 7.8 + 14i along c."]}, "run_times": {"this_property": ["r²SCAN single point with independent-particle optics (10 atoms, 294 k-points, 147-point k-mesh for the optics, 143 bands, k·p interpolation between the k-points): 1.9 min on 4 vCPUs (Intel Xeon)."]}}